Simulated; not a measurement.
{"formula": "NaSrIrH6", "space_group": "F-43m", "property": "spin–orbit splittings at the band edges", "method": {"name": "r²SCAN with spin–orbit coupling", "program": "dft", "known_error": "In our tests on 11 semiconductors with no atom heavier than tellurium, r²SCAN's split-off energies were typically 5% under the measured ones (in Carrier and Wei, arXiv:cond-mat/0403409), while its gaps are usually too narrow, and its spin splittings have had only one test against measurement (Sakano et al., arXiv:1205.3005)."}, "notes": ["The bands, and so the gap, were made self-consistent with spin–orbit coupling, with no atom moved.", "Coordinates of k are in the reciprocal axes of the conventional cell.", "The remaining notes are on the crystal's structure and ground state.", "The gap in r²SCAN is typically 20 to 30% too narrow, by our tests.", "With spin–orbit coupling a gap in r²SCAN is usually too narrow, so it needn't be nearer the real one than the gap without."], "structure": {"cell": {"a": 7.451}, "sites": [["Na", "4a", 0, 0, 0], ["Sr", "4b", 0.5, 0.5, 0.5], ["Ir", "4c", 0.25, 0.25, 0.25], ["H", "24g", 0.0258, 0.25, 0.25]], "relaxed_in": "r²SCAN", "starting_structure": "a calculated one, made by putting other elements into a structure from the Materials Project or the Crystallography Open Database and relaxing it with the learned potential PET-OMat"}, "values": {"r²SCAN_gap_without_the_coupling_eV": 3.75, "r²SCAN_gap_with_the_coupling_eV": 3.43, "valence_top_at": "near k = (0.83, 0.5, 0)", "conduction_bottom_at": "near k = (1, 0.02, 0)", "valence_split_off_energy_eV": 0.58, "valence_spin_splitting_meV": 34, "conduction_spin_splitting_meV": 5, "conduction_spin_splitting_coefficient_α_eV_Å": 0.14}, "ground_state": {"method": "r²SCAN", "program": "dft", "energy_above_hull_meV_per_atom": 0, "magnetic_order": "none"}, "notes_on_the_results": {"notes": ["Without the coupling, the valence edge at W has three levels within 81 meV. With it, the second pair of levels there lies 576 meV lower than the first, and the third 620 meV lower. That fits one threefold level which the crystal field has split, with a split-off energy of 581 meV, though the levels' orbitals weren't examined. The coupling has the reverse of its sign in p orbitals, so papers often give this energy a minus sign.", "Without the coupling, the conduction edge isn't a threefold level that lies clear of the other bands, so it gets no split-off energy.", "Spins at the valence edge: the band's two branches lie 34 meV apart. The edge is a valley away from the k-points at which time reversal makes them meet, so it has no linear coefficient.", "Spins at the conduction edge: the band's two branches lie 5.0 meV apart. The edge lies 0.018 Å⁻¹ from X, where time reversal makes them meet, and under 1 meV lower than the band there. Near X they part by 2αk, with a linear coefficient α of 0.14 eV Å across [1 0 0] and next to nothing along it. The spins turn the opposite way to k as k goes round the point, in Dresselhaus's pattern. Their component along any one axis makes up at most 50% of their squared length, with each direction of k weighted by its splitting squared. The points that are equivalent to it, or nearly, have other axes, and over them all the share is 33%. Rashba's pattern makes up 0% of the spins' squared length, with the same weights."]}, "run_times": {"this_property": ["r²SCAN+SOC single point with band energies (9 atoms, 5×5×5 k-mesh, with a search for the band edges over many further k-points): 8 s on 16 vCPUs (AMD EPYC)."]}}